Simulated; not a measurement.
{"formula": "CrBrCl2", "space_group": "C2/m", "property": "Bader charges", "method": {"name": "r²SCAN+U+rVV10 (U = 1 eV on Cr), with Bader's analysis of the density", "program": "our DFT code", "known_error": "In our tests on over 100 crystals, our DFT code's and VASP's mean charges of an element differed by 0.01 e in the median, and by about 0.3 e at most, in perchlorates, where our DFT code's match a calculation with all the electrons."}, "notes": ["A Bader charge is not an oxidation state: in a salt it's usually smaller, and in an alloy it also counts how the atoms share the space.", "Our own script averages the atoms' charges, and gives any maximum of the density on a bond between two like atoms of a non-metal or metalloid to those atoms.", "The remaining notes are on the crystal's structure and ground state.", "In our tests on five chlorides and bromides, the gap in r²SCAN with a U was up to 1.5 eV too narrow.", "r²SCAN+U+rVV10 can choose the wrong magnetic order, or give one to a crystal that really has none."], "caution": "The crystal's structure or ground state is in some doubt; see the notes after the results.", "structure": {"cell": {"a": 6.014, "b": 10.738, "c": 6.15, "beta": 107.13}, "sites": [["Cr", "4g", 0, 0.1697, 0], ["Br", "4i", 0.227, 0, 0.2457], ["Cl", "8j", 0.2467, 0.3209, 0.227]], "relaxed_in": "r²SCAN+U+rVV10 (U = 1 eV on Cr)", "starting_structure": "a calculated one, made by putting other elements into a structure from the Materials Project or the Crystallography Open Database and relaxing it with the learned potential PET-OMat"}, "values": {"mean_charges_e": {"Cr": 1.6, "Br": -0.46, "Cl": -0.57}, "mean_basin_volumes_Å3": {"Cr": 9.4, "Br": 31.9, "Cl": 26.8}}, "ground_state": {"method": "r²SCAN+U+rVV10", "program": "our DFT code", "energy_above_hull_meV_per_atom": 1, "magnetic_order": "ferromagnetic", "kind_of_order_is_decided_in_this_method": false}, "notes_on_the_results": {"notes": ["The remaining notes are on the crystal's structure and ground state.", "The magnetic order is undecided, since the lowest states are too close to rank with confidence.", "The gap depends on the order: in r²SCAN+U+rVV10 and on the same k-points, another state, with opposed spins and no net moment, has a gap that is 0.29 eV wider."]}, "run_times": {"this_property": ["Our DFT code, r²SCAN+U+rVV10 single point with Bader charges (8 atoms, 192 k-points, spin-polarised): 35 s on 16 vCPUs (Intel Xeon)."]}}